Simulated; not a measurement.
{"formula": "ZrTiCo", "space_group": "P2_1/m", "property": "relaxed structure and formation energy", "method": {"name": "r²SCAN", "program": "dft", "known_error": "On alloys and other crystals with few anions or none in our tests, it missed measured formation enthalpies by 0.05 eV per atom and volumes by 1.5% on average. Its competing phases and elements may have used any of our builds. Put on one zero, their energies agreed within 0.13 meV per atom in nine of ten, but about one magnetic run in fifty ended in another state."}, "notes": ["A learned potential took the relaxation's first steps, and DFT finished it. No distortion of lower symmetry was looked for, except any that an order of spins or orbitals brings, so the crystal may be unstable against one.", "The hull is built from a list of measured and predicted phases of these elements, in the same method. Most of those were relaxed by a learned potential and then loosely by DFT, which in a few left the potential's cell as it was.", "In our tests the cohesive energies of 22 transition metals missed by 0.4 eV per atom on average, and a compound carries its elements' errors in proportion.", "The states at the Fermi level are averaged over about 0.1 eV.", "The formation energy is relative to ω-Zr (lower in r²SCAN than its usual form), ω-Ti (lower in r²SCAN than its usual form) and ferromagnetic fcc Co (lower in r²SCAN than its usual form).", "r²SCAN puts the magnetic metals Cr, Fe and Co too low in energy beside many of their compounds, so one that has been made can seem unstable, most of all where that element is among its competing phases. In our tests, the formation energies of CoSb, Co₂P, Zr₂Co, HfCo₂, FeGe, FeSi and Cr₃Si lay about 0.1 to 0.2 eV per atom above measured ones, but those of Pt's alloys with Cr or Fe (CrPt₃, FePt, FePt₃ and Fe₃Pt) lay about as far below."], "structure": {"cell": {"a": 5.117, "b": 3.926, "c": 5.35, "beta": 107.56}, "sites": [["Zr", "2e", 0.0718, 0.25, 0.2665], ["Ti", "2e", 0.4507, 0.25, 0.8149], ["Co", "2e", 0.6394, 0.25, 0.4383]], "relaxed_in": "r²SCAN", "before_relaxation": {"source": "a calculated one from the Alexandria database", "space_group": "P2_1/m", "cell": {"a": 5.092, "b": 3.974, "c": 5.349, "beta": 107.96}, "sites": [["Zr", "2e", 0.0701, 0.25, 0.2604], ["Ti", "2e", 0.4455, 0.25, 0.8205], ["Co", "2e", 0.6348, 0.25, 0.4333]]}}, "values": {"formation_energy_eV_per_atom": -0.125, "energy_above_hull_meV_per_atom": 147, "cohesive_energy_eV_per_atom": 5.16, "band_gap_eV": 0.0, "states_at_fermi_level_per_eV_per_atom": 0.82, "unenhanced_sommerfeld_coefficient_mJ_per_K2_per_mol_of_atoms": 1.94, "density_g_per_cm3": 6.42, "volume_Å3_per_atom": 17.08, "magnetic_order": "none", "dimensions_of_bonding": 3, "is_polar": false, "nearest_neighbours_Å": {"Ti–Co": 2.35, "Zr–Co": 2.64}, "neighbours": {"Zr": "4 Co (1 at 2.64, 2 at 2.67 and 1 at 2.77 Å), 7 Ti at 2.99 to 3.52 Å and 4 Zr (2 at 3.36 and 2 at 3.43 Å)", "Ti": "3 Co (2 at 2.35 and 1 at 2.48 Å), 2 Ti at 2.73 Å and 7 Zr at 2.99 to 3.52 Å [1 more Co at 3.18 Å]", "Co": "3 Ti (2 at 2.35 and 1 at 2.48 Å), 2 Co at 2.63 Å and 4 Zr (1 at 2.64, 2 at 2.67 and 1 at 2.77 Å)"}, "lowest_mixture_of_other_formulas": [{"formula": "TiCo", "space_group": "Pm-3m", "share_of_atoms": 0.667, "formation_energy_eV_per_atom": -0.408, "structure_is_from": "the Materials Project"}, {"formula": "Zr", "share_of_atoms": 0.333}], "energy_above_that_mixture_meV_per_atom": 147}, "notes_on_the_results": {"notes": ["Another structure of this formula, one from Alexandria in space group Imma, lies 84 meV per atom below the crystal. That structure has a formation energy of −0.209 eV per atom and 16.1 Å³ per atom, and is listed with 6 atoms in its primitive cell. On its own mesh of k-points, that structure's gap is zero in r²SCAN.", "No lower state came from starting with parallel or opposed spins."]}, "run_times": {"relaxation_and_ground_state": ["The learned potential PET-OMat, first guess at the structure, which DFT may not use (6 atoms): 7 s on 4 vCPUs (AMD EPYC).", "r²SCAN single point, 10 runs (6 atoms): from 15 s (288 k-points, light settings) to 40 s (288 k-points, spin-polarised, light settings) on 4 vCPUs (Intel Xeon), summing to 4.1 min.", "r²SCAN single point, 4 runs (12 atoms, spin-polarised, light settings): from 8 s (144 k-points) to 33 s (168 k-points) on 16 vCPUs, summing to 84 s.", "r²SCAN relaxation (6 atoms, 392 k-points, 11 steps): 21 s on 16 vCPUs (Intel Xeon).", "r²SCAN single point with band energies (6 atoms, 440 k-points, bands at 591 k-points): 23 s on 16 vCPUs (Intel Xeon).", "Together these used 51 vCPU-minutes."]}}